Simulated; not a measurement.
{"formula": "YNi6Zn6", "space_group": "Immm", "property": "Bader charges", "method": {"name": "r²SCAN, with Bader's analysis of the density", "program": "our DFT code", "known_error": "In our tests on over 100 crystals, our DFT code's and VASP's mean charges of an element differed by 0.01 e in the median, and by about 0.3 e at most, in perchlorates, where our DFT code's match a calculation with all the electrons."}, "notes": ["Sites are numbered by element in the order of the structure's list, and are given only where an element's atoms differ by 0.05 e or more.", "A Bader charge is not an oxidation state: in a salt it's usually smaller, and in an alloy it also counts how the atoms share the space.", "Our own script averages the atoms' charges, and gives any maximum of the density on a bond between two like atoms of a non-metal or metalloid to those atoms.", "Electrons between the atoms, as in an electride, count as an atom's unless the density has a maximum there."], "values": {"mean_charges_e": {"Y": 1.71, "Ni": -0.37, "Zn": 0.09}, "charges_of_unlike_sites_e": {"Zn1": 0.11, "Zn2": 0.13, "Zn3": 0.02}, "mean_basin_volumes_Å3": {"Y": 14.3, "Ni": 12.9, "Zn": 13.1}}, "structure": {"cell": {"a": 4.892, "b": 8.209, "c": 8.503}, "sites": [["Y", "2a", 0, 0, 0], ["Ni", "4h", 0, 0.2693, 0.5], ["Ni", "8k", 0.25, 0.25, 0.25], ["Zn", "4g", 0, 0.3429, 0], ["Zn", "4i", 0, 0, 0.3509], ["Zn", "4j", 0.5, 0, 0.2036]], "relaxed_in": "r²SCAN", "starting_structure": "a calculated one from the Alexandria database"}, "ground_state": {"method": "r²SCAN", "program": "our DFT code", "energy_above_hull_meV_per_atom": 31, "magnetic_order": "none"}, "run_times": {"this_property": ["Our DFT code, r²SCAN single point with Bader charges (13 atoms, 540 k-points): 12 s on 16 vCPUs (AMD EPYC)."]}}